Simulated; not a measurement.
{"formula": "Cd4BeS5", "space_group": "I-4", "property": "relaxed structure and formation energy", "method": {"name": "r²SCAN", "program": "dft", "known_error": "On compounds other than oxides and halides in our tests, it missed measured formation enthalpies by 0.06 eV per atom and volumes by 1.6% on average. Its competing phases and elements may have used one too. Put on one zero, their energies agreed within 0.13 meV per atom in nine of ten, but about one magnetic run in fifty ended in another state."}, "notes": ["A learned potential took the relaxation's first steps, and DFT finished it. No distortion of lower symmetry was looked for, except any that an order of spins or orbitals brings, so the crystal may be unstable against one.", "The hull is built from a list of measured and predicted phases of these elements, in the same method. Most of those were relaxed by a learned potential and then loosely by DFT, which in a few left the potential's cell as it was.", "A label such as S1 counts that element's sites, in the structure's order.", "The formation energy is relative to hcp Cd, hcp Be and orthorhombic S₈.", "Our list of phases has no other structure of this formula, so none was compared.", "The gap in r²SCAN is typically 20 to 30% too narrow, by our tests."], "structure": {"cell": {"a": 8.922, "c": 5.691}, "sites": [["Cd", "8g", 0.1045, 0.2902, 0.4999], ["Be", "2a", 0, 0, 0], ["S", "2c", 0, 0.5, 0.25], ["S", "8g", 0.0837, 0.8217, 0.786]], "relaxed_in": "r²SCAN", "before_relaxation": {"source": "a calculated one, made by putting other elements into a structure from the Materials Project or the Crystallography Open Database and relaxing it with the learned potential PET-OMat", "space_group": "I-4", "cell": {"a": 9.016, "c": 5.711}, "sites": [["Cd", "8g", 0.105, 0.2907, 0.5], ["Be", "2a", 0, 0, 0], ["S", "2c", 0, 0.5, 0.25], ["S", "8g", 0.0831, 0.8226, 0.7863]]}}, "values": {"formation_energy_eV_per_atom": -0.866, "energy_above_hull_meV_per_atom": 25, "cohesive_energy_eV_per_atom": 3.15, "band_gap_eV": 2.04, "gap_is_direct": true, "least_direct_gap_eV": 2.04, "density_g_per_cm3": 4.54, "volume_Å3_per_atom": 22.65, "magnetic_order": "none", "dimensions_of_bonding": 3, "is_polar": false, "nearest_neighbours_Å": {"Be–S": 2.14, "Cd–S": 2.53}, "neighbours": {"Cd": "4 S (1 at 2.53, 2 at 2.54 and 1 at 2.55 Å) [CdS₄ tetrahedron, angles 103 to 115°]", "Be": "4 S at 2.14 Å [BeS₄ tetrahedron]", "S1": "4 Cd at 2.53 Å", "S2": "1 Be at 2.14 Å and 3 Cd (2 at 2.54 and 1 at 2.55 Å)"}, "shortest_distances_of_other_pairs_Å": {"Cd–Cd": 3.89, "Cd–Be": 3.96}, "lowest_mixture_of_other_formulas": [{"formula": "CdS", "space_group": "P6_3mc", "share_of_atoms": 0.8, "formation_energy_eV_per_atom": -0.81, "structure_is_from": "the Materials Project"}, {"formula": "BeS", "space_group": "F-43m", "share_of_atoms": 0.2, "formation_energy_eV_per_atom": -1.222, "structure_is_from": "the Materials Project"}], "energy_above_that_mixture_meV_per_atom": 25}, "notes_on_the_results": {"notes": ["Through its 4 S, Cd shares corners with 9 Cd (Cd–S–Cd 100 to 112°) and 3 Be. Through its 4 S, Be shares corners with 12 Cd.", "No moments survive from a start with parallel spins.", "The band gap is direct, at Γ."]}, "run_times": {"relaxation_and_ground_state": ["r²SCAN single point, 2 runs (10 atoms): 10 s (45 k-points, spin-polarised) and 15 s (180 k-points) on 4 vCPUs (AMD EPYC).", "r²SCAN relaxation (10 atoms, 45 k-points, 4 steps): 10 s on 4 vCPUs (AMD EPYC).", "r²SCAN single point with band energies, 2 runs (10 atoms, 45 k-points): 8 s (bands at 3 k-points) and 14 s (bands at 42 k-points) on 4 vCPUs (AMD EPYC).", "Together these used 3.8 vCPU-minutes."]}}